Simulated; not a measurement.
{"formula": "ScTe", "space_group": "P6_3/mmc", "property": "orbital make-up of the electronic states", "method": {"name": "r²SCAN, with Löwdin's projections of the states", "program": "our DFT code", "known_error": "In our tests on 61 crystals, our DFT code and VASP agreed within 0.05 eV on a centre and 1 point on a share nine times in ten, but another choice of orbitals often changes a share by 10 to 60% of itself, and typically moves a centre by 0.1 eV, or by 0.3 for an early metal's d and 0.7 for a metal's p."}, "notes": ["Our DFT code projects the states on free atoms' orbitals, made orthogonal by Löwdin's method, and our own script averages over energy, so counts and shares are approximate.", "A shell's centre is the mean energy of the middle 80% of its filled states, over all its element's atoms, and its marks are the means around their 10% and 90% points. Its count includes its share of the bonds, so a formally empty shell has one too.", "Energies are from the Fermi level, and states are counted down to −17 eV. A shell may have gaps between its marks, so its centre is a mean and needn't be a level. Weight in a distant band can pull a mark far out, and the centre too.", "Densities of states are of both spins, and are converged to about 5%, except beside narrow peaks and in dips. Those at the Fermi level are averaged over about 0.1 eV, so beside a steep edge they take in its tail.", "The rest of the states lies in shells that aren't named, such as most elements' outer s, or in no orbital, as between the atoms. Most metals' empty p shells aren't projected on, so their neighbours' counts and shares take in part of that weight.", "The d shell of Sc is wide enough to take in part of the neighbours' states, so its weight in the filled states and at the Fermi level can be too high.", "These states are calculated without spin–orbit coupling, which would split Te 5p.", "The remaining notes are on the crystal's structure and ground state.", "A real form can lie above another if it is made at high pressure or temperature. DFT can also misrank two forms, as r²SCAN puts rutile above anatase, and hcp Co above bcc."], "structure": {"cell": {"a": 4.133, "c": 13.736}, "sites": [["Sc", "4f", "1/3", "2/3", 0.6192], ["Te", "2a", 0, 0, 0], ["Te", "2c", "1/3", "2/3", 0.25]], "relaxed_in": "r²SCAN", "starting_structure": "a measured one from the Crystallography Open Database"}, "values": {"filled_shells": {"Sc 3d": {"electrons_per_atom": 2.0, "centre_eV": -2.7, "lower_mark_eV": -7.5, "upper_mark_eV": -0.3}, "Te 5s": {"electrons_per_atom": 1.7, "centre_eV": -12.88, "lower_mark_eV": -13.5, "upper_mark_eV": -12.2}, "Te 5p": {"electrons_per_atom": 4.7, "centre_eV": -4.56, "lower_mark_eV": -6.1, "upper_mark_eV": -3.3}}, "states_at_the_fermi_level_per_eV_per_atom": 0.59, "mean_states_per_eV_per_atom_in_ranges_from_the_fermi_level": {"−1.5 to 0 eV": 0.33, "−0.3 to 0 eV": 0.39, "0 to 0.3 eV": 0.77, "0 to 1.5 eV": 1.63}, "shares_at_the_fermi_level_percent": {"Sc 3d": 89, "Te 5p": 3, "the rest": 7}, "states_at_the_fermi_level_per_eV_per_atom_of_its_element": {"Sc 3d": 1.05, "Te 5s": 0.004, "Te 5p": 0.038}}, "ground_state": {"method": "r²SCAN", "program": "our DFT code", "energy_above_hull_meV_per_atom": 19, "magnetic_order": "none"}, "notes_on_the_results": {"notes": ["Within 1.5 eV of the Fermi level the density of states, per eV and atom and averaged over about 0.1 eV, is highest (2.71) at +1.25 eV. Unaveraged, it is under 0.002, as in a gap or a very light band, from about −1.98 to −1.48 eV.", "The remaining notes are on the crystal's structure and ground state.", "The crystal lies 19 meV per atom above another structure of this formula, one from the Materials Project in space group P6_3/mmc too but with its atoms arranged differently."]}, "run_times": {"this_property": ["Our DFT code, r²SCAN single point with density of states (8 atoms, 300 k-points, 1,620-point k-mesh for the density of states): 32 s on 4 vCPUs (AMD EPYC)."]}}